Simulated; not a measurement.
{"film": "amorphous In–Ga–Zn oxide (In:Ga:Zn = 2:1:2)", "defect": "an oxygen vacancy", "method": "Plane-wave PAW DFT in VASP 6.6.1, with the potentials In_d, Ga_d_GW, Zn, O and H, at 450 eV, in a periodic amorphous cell of about 72 metal atoms, made self-consistent at the one k-point (¼, ¼, ¼). Each run begins with a rough one in PBEsol, which in a charged cell gives a BRMIX warning, as it starts from neutral atoms. Every run is a single point at a structure that r²SCAN relaxed in our DFT code, in a cell that a learned potential had quenched. A defect's structure is a minimum from a search about one site. It needn't be the lowest there, nor its charge the stable one. The cell has one defect for about 100 O, and a uniform background cancels any charge. Its O are matched to the perfect film's by the least movement, which also names any vacant site, and a distance from the defect is from the nearest of that site and its H. r²SCAN and LAK are meta-GGAs, and HSE06 is a screened hybrid. A quadrupole coupling, as NMR sees it, is C_Q = eQV_zz/h, where V_zz is the largest principal value in size of the electric field gradient at the nucleus, with the atoms at rest and no spin. η is that tensor's asymmetry, from 0 to 1, and near 1 the sign of C_Q means little. Q is 2.85783 for ²H, −25.58 for ¹⁷O, 772 for ¹¹⁵In, 107 for ⁷¹Ga and 122 for ⁶⁷Zn, in mb (Pyykkö, Mol. Phys. 116, 1328, 2018), the last good to 8%. The cores are frozen, so their polarisation is left out. The atoms described are any H, any hydroxyl's O, the nearest metal to any H on metal and, where electrons are trapped, the nearby metal or pair of metals whose spheres gain most s electrons in r²SCAN. Beside an H, those must also match the metals that hold the electrons in our DFT code. If that leaves no O or no metal, the most changed one is added, which is that within 4 Å whose 1s level the defect moves most, up or down. In, Ga and Zn count as bonded to O within 2.65, 2.35 and 2.5 Å, and to H within 2.45, 2.2 and 2.25, and H to O within 1.3.", "film's_making": "The film is modelled by 7 cubic, periodic and stoichiometric cells of 161 atoms, with no surface and no hydrogen of their own. A learned potential cooled each from a melt, at 10 K/ps from 1,900 to 700 K, at no pressure. 1 more of this film's cells was dropped for beginning to crystallise. r²SCAN relaxed the cells to zero pressure, though a cube keeps a shear stress of about 1 GPa, and aged them: it put a vacancy (neutral, and +2) or a proton at each O, or a hydride beside each metal atom, relaxed, undid that and relaxed again, and kept any form that was over 0.04 eV lower with no O–O or metal–metal bond. A wider search can still find lower ones. A sputtered or ALD film isn't made so, and its structure may differ.", "known_errors": "Against PySCF's r²SCAN with all electrons in 11 small molecules, the gradients at In, Ga and Zn were on average 10 to 12% too small with the usual potentials, and 2 to 4% with semicore ones, which free the next s and p shells. With either they were about 4% too small at O, and 3% too large at H. In four cells of amorphous InGaZnO₄, semicore potentials raised In's by 10%, Ga's by 9% and Zn's by 4%. No value here is corrected for that. In five defects' cells with the usual potentials, a cutoff of 600 eV or four k-points moved an element's in r²SCAN by under 1% on average. No larger cell was tried, and no second code has repeated a film.", "lab_check": "Against seven measured couplings of Zn, Ga and O in crystalline oxides and hydroxides, r²SCAN's median miss was 20%, which misses our bar of 15%, LAK's 20% and HSE06's 18%. r²SCAN's were 20 to 26% too small at three Ga, 43% at the one Zn, and up to 17% too large at three O. With semicore potentials, which we tried afterwards, its median miss was 18%. We found none at In or H, or in a film.", "series": "Quadrupole couplings: oxygen vacancies in amorphous In–Ga–Zn oxide (In:Ga:Zn = 2:1:2)", "cell": {"name": "cell 3, site 115", "atoms_with_no_defect": "In28 Ga14 Zn28 O91", "side_Å": 12.62, "film's_density_g/cm³": 6.03}, "charge": "+2", "metals_about_the_vacant_site_in_the_perfect_film": "In3Zn", "atoms_within_4_Å_of_the_defect_or_described_below,_by_their_numbers_in_this_cell,_xyz_in_Å": "the vacant site: 0.00 0.00 0.00; O 98: -1.75 -0.22 0.98; In 18: -0.38 0.94 1.84; Zn 56: -1.08 -1.82 0.19; In 17: 1.71 -0.62 -1.38; O 117: -0.14 0.16 -2.33; O 105: 0.71 -2.21 -0.56; In 12: -0.16 2.41 -1.20; O 115: 1.87 1.56 -1.16; O 112: 1.54 1.68 1.78; O 127: -1.11 2.79 1.10; O 97: -2.35 -1.85 -1.32; O 159: -2.11 1.92 -1.61; In 9: -2.32 -0.04 -2.31; O 120: 3.39 -0.63 0.00; In 2: 3.42 1.39 0.58; Zn 68: -3.69 0.20 1.06; O 134: -1.08 -3.59 0.92", "nuclei": [{"nucleus": "¹⁷O of atom 117", "is": "the most changed O within 4 Å", "neighbours_(and_how_many_O_each_metal_has)": "In at 2.13 Å (5 O), In at 2.20 Å (6 O), In at 2.22 Å (5 O), In at 2.52 Å (6 O)", "from_the_defect_Å": 2.34, "in_the_perfect_film": "In at 2.09 Å (5 O), In at 2.15 Å (6 O), In at 2.24 Å (6 O)", "moved_from_there_Å": 0.58, "in_the_perfect_film_in_r²SCAN": {"C_Q_MHz": 3.95, "η": 0.98}, "C_Q_MHz": {"r²SCAN": 4.12, "LAK": 3.93, "HSE06": 4.29}, "η": {"r²SCAN": 0.35, "LAK": 0.34, "HSE06": 0.37}}, {"nucleus": "¹¹⁵In of atom 18", "is": "the most changed metal within 4 Å", "neighbours": "O at 2.00, 2.06, 2.08 and 2.12 Å; nearest metal Ga at 3.15 Å", "from_the_defect_Å": 2.1, "in_the_perfect_film": "O at 2.06, 2.08, 2.15, 2.16 and 2.19 Å; nearest metal Zn at 2.96 Å", "moved_from_there_Å": 0.18, "in_the_perfect_film_in_r²SCAN": {"C_Q_MHz": 271, "η": 0.79}, "C_Q_MHz": {"r²SCAN": -295, "LAK": -293, "HSE06": -321}, "η": {"r²SCAN": 0.77, "LAK": 0.75, "HSE06": 0.73}}], "other_atoms_within_4_Å": {"columns": "the atom (and its neighbours), its distance from the defect in Å, C_Q in MHz in the perfect film in r²SCAN, the same here in r²SCAN, LAK and HSE06, and η here in r²SCAN", "rows": ["O 98 (InZn2, was InGaZn2) 2.02 3.64 5.75 5.37 5.95 0.74", "Zn 56 (4 O) 2.13 25.1 -18.9 -19.1 -19.9 0.29", "In 17 (5 O, was 6 O) 2.29 -85 123 -121 129 1.00", "O 105 (InGaZn, was In2Ga) 2.38 5.73 4.62 4.30 4.79 0.90", "In 12 (6 O) 2.70 -259 -256 -254 -271 0.86", "O 115 (In3Ga) 2.70 2.11 2.57 2.54 2.62 0.62", "O 112 (In3Zn) 2.90 3.32 -3.93 -3.76 -4.10 0.82", "O 127 (In3Ga) 3.19 -4.50 -4.29 -4.09 -4.45 0.23", "O 97 (In2GaZn) 3.27 2.07 -1.38 -1.33 -1.46 0.97", "O 159 (In3) 3.28 6.68 6.07 5.63 6.35 0.40", "In 9 (6 O) 3.28 -117 -233 -231 -244 0.79", "O 120 (In2Zn) 3.45 4.90 5.13 4.67 5.45 0.43", "In 2 (6 O) 3.74 158 178 177 190 0.80", "Zn 68 (4 O) 3.85 -9.2 18.3 18.8 18.6 0.34", "O 134 (GaZn2) 3.86 3.22 2.40 2.24 2.53 0.47"]}, "run_times": ["r²SCAN ground state, with core levels and field gradients, in VASP, 2 runs (160 to 161 atoms): 564 to 718 s each on 16 vCPUs (AMD EPYC).", "LAK ground state, with core levels and field gradients, in VASP (160 atoms): 590 s on 16 vCPUs (Intel Xeon).", "HSE06 ground state, with core levels and field gradients, in VASP (160 atoms): 2,823 s on 16 vCPUs (AMD EPYC)."]}